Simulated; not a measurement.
{"formula": "KScH2As2O8", "space_group": "C2/c", "property": "elastic stiffness", "method": {"name": "r²SCAN, from the stresses under strains of about 1% with the atoms relaxed, at 0 K", "program": "dft", "known_error": "In our tests of r²SCAN on semiconductors and insulators without moments, the bulk modulus was typically 6% from the measured one (167 crystals), and the shear modulus 4%, mostly too high (57)."}, "notes": ["The constants are the independent ones, in Voigt's notation, with x along a and y in the plane of a and b.", "The first three moduli are a polycrystal's, as Hill's means of Reuss's and Voigt's bounds, and they give the sound speeds and the Debye temperature. The hydrostatic bulk modulus is a single crystal's, in the limit of zero pressure. The minimum conductivity is Cahill's estimate of what vibrations alone would carry in the same solid fully disordered, at high temperature, and isn't the crystal's.", "An elastically stable crystal can still have unstable vibrations.", "The remaining notes are on the crystal's structure and ground state.", "The gap in r²SCAN is typically 20 to 30% too narrow, by our tests."], "caution": "Some of these results are doubtful; see the notes after them.", "structure": {"cell": {"a": 8.42, "b": 10.579, "c": 9.198, "beta": 109.72}, "sites": [["K", "4c", 0.25, 0.25, 0], ["Sc", "4e", 0, 0.1406, 0.25], ["H", "8f", 0.1837, 0.4857, 0.5444], ["As", "8f", 0.2235, 0.0968, 0.6393], ["O", "8f", 0.0523, 0.1363, 0.4899], ["O", "8f", 0.1389, 0.4867, 0.4297], ["O", "8f", 0.1824, 0.0031, 0.7696], ["O", "8f", 0.1832, 0.2742, 0.2656]], "relaxed_in": "r²SCAN", "starting_structure": "a measured one from the Crystallography Open Database"}, "values": {"bulk_modulus_GPa": 48.1, "shear_modulus_GPa": 26.0, "young_modulus_GPa": 66.1, "poisson_ratio": 0.27, "elastically_stable": true, "elastic_constants_GPa": {"C11": 48.1, "C12": 46.3, "C13": 21.8, "C22": 128, "C23": 35.2, "C33": 116, "C44": 22.7, "C55": 22.5, "C66": 36.3, "C15": -4.6, "C25": 1.9, "C35": -10.4, "C46": 2.4}, "density_g_per_cm3": 3.13, "hydrostatic_bulk_modulus_GPa": 40.7, "bulk_modulus_bounds_GPa": [40.7, 55.5], "shear_modulus_bounds_GPa": [23.1, 28.9], "universal_anisotropy_index": 1.6, "bulk_over_shear_modulus": 1.85, "young_moduli_along_x_y_z_GPa": [29.7, 79.2, 99.8], "linear_compressibilities_along_x_y_z_per_TPa": [19.8, -1.06, 5.82], "longitudinal_sound_speed_km_per_s": 5.14, "transverse_sound_speed_km_per_s": 2.88, "mean_sound_speed_km_per_s": 3.21, "debye_temperature_K": 398, "minimum_lattice_thermal_conductivity_W_per_m_K": 1.1}, "ground_state": {"method": "r²SCAN", "program": "dft", "energy_above_hull_meV_per_atom": 0, "magnetic_order": "none"}, "notes_on_the_results": {"notes": ["The crystal is so anisotropic that its polycrystal's bulk modulus, and what follows from that, is only a rough guide."]}, "run_times": {"this_property": ["r²SCAN relaxation in a fixed cell for the elastic constants, 9 runs (28 atoms, 48 k-points): from 11 s (2 steps) to 35 s (7 steps) on 16 vCPUs (AMD EPYC), summing to 3.6 min."]}}